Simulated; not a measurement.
{"what": "The least recoil energy that knocks NH off a surface, as in sputtering and in the ion step of plasma atomic layer etching", "surface": "β-Si₃N₄(0001) with 6.0 F and 6.0 NH per nm²", "kick": "It's given to the group NH, led by its N, 25° from the outward normal, towards one azimuth that was drawn at random from those with no atom straight ahead. All its atoms get the same velocity, whereas a real collision usually hits one. Of a recoil of the N alone, only 93% would be the motion of the group as a whole, so its threshold could be quite different.", "series": "Other records change the material, its ending, the modifier, its coverage, the kicked atoms or the angle.", "method": "Born–Oppenheimer molecular dynamics in plane-wave PAW DFT, with r²SCAN in VASP, a cutoff of 400 eV and no dipole correction. It has Γ alone, Gaussian smearing of 0.08 eV, whose free energy it follows, and the PAW files F, H, N and Si.", "search": "The kicked atoms are given one common velocity, and the rest start still, at 0 K. Velocity Verlet moves them on VASP's forces, with no thermostat and a time step that keeps each move under about 0.1 Å. As bonds stretch, the electrons are solved again from spin-polarised starts, and a lower state is taken. A trial near the threshold then goes back to about where that state became the lower. The energy that it still gains is added to the outward motion of the kicked atoms and their ligands. A trial ends once the leading atom has turned back, or has come clear, with whatever it carries, by 2.5 Å more than the covalent radii's sum and at least 4 Å, or by 0.8 Å less once it's over the whole slab and pulled by under 0.2 eV/Å. One that does neither in 1.6 ps or 700 steps, or that nears the slab's next image, counts as not leaving. One that is clear counts as leaving if it has energy to spare. That is its kinetic energy along the normal, less the binding that remains and the numerical drift of the total energy, of which a hot molecule, or one with atoms that weren't kicked, is charged only its rise's share. The binding comes from the slab and the fragment calculated apart, each neutral and as it stands. Kicks are tried until one that takes it off and one that doesn't lie within 6%. That assumes that a stronger kick never does less, which can fail where the atom runs into others or can take them with it. Where that seemed likely, a weaker kick was tried too.", "limits": "This is one site and one direction, and counts only the first flight. What leaves is taken to be neutral, and the electrons stay in their lowest state that was found. Their total spin is free to change, which a real flight may be too quick for, and would then cost more. There are no vibrations, which would spread the threshold, and no spin–orbit coupling, which would lower it for a heavy open-shell atom. It isn't the ion energy at which sputtering begins, since an ion passes on only part of its energy, and that has to be turned outwards.", "check_against_measurements": "Three thresholds in r²SCAN were checked against electron-beam damage. A threshold's largest part is the energy to free an atom, which was checked by 24 elements' cohesive energies, without zero-point or spin–orbit terms. In r²SCAN those are a mean of 0.36 eV (6%) off, and the differences between elements 0.51 eV (25%), of which 94% have the right sign. The three thresholds meet the marks that were set beforehand, and those differences miss theirs, of 20%. Neither check has a surface of this sort, so it's unchecked.", "slab": "F₉H₂₇N₆₀Si₄₅, over 150 Å². The slab was cut from the bulk crystal, with five atomic planes. Its lowest layers are held at the bulk's places, and their cut bonds are capped with H. Its top was annealed with the learned potential PET-MAD-S 1.6, and r²SCAN+rVV10 then chose among several forms. The crystal's own narrow channels run straight through the slab, to its held back. Its lowest empty level lies at its back. Its lattice is r²SCAN+rVV10's, from our DFT code. Its free atoms were relaxed in r²SCAN in VASP, to a largest force of 0.04 eV/Å.", "threshold_in_r²SCAN": {"eV": 11.2, "between_eV": [10.88, 11.47], "found": "as the middle of those two kicks, to within 2.6%", "the_N_leaves_just_above_it_as": "NH", "ratio_to_the_frozen_removal_energy": 1.47}, "the_kicked_atoms": {"about": "In r²SCAN, before the kick. Bonds are judged by distance, up to 1.25 times the covalent radii's sum, but none is counted between a compound's cations, and only one for an H on a non-metal. Bader's charges scatter by about 0.1 e between like atoms.", "kicked_mass_Da": 15.0, "depth_of_the_N_under_the_highest_atom_Å": 1.32, "bonds_to_the_rest_Å": {"N–Si": [1.69, 1.71]}, "bonds_within_the_group_Å": {"N–H": [1.02]}, "Bader_charges_e": {"the_kicked_N": -1.98, "the_whole_group": -1.51, "mean_of_the_atoms_that_hold_it": {"Si": 3.1}}, "the_slab's_gap_on_these_k_points_eV": 4.95}, "frozen_removal_energy": {"about": "The energy to take the kicked atoms far away with every atom frozen, theirs and the slab's, as single points on the r²SCAN structure. The slab and the free atoms are each neutral, and each the lowest that a few starting spins led to. The other methods start from r²SCAN's electronic states, and only rVV10 has long-range dispersion. Nothing relaxes, so it's more than a desorption energy.", "eV": {"r²SCAN": 7.62, "r²SCAN+rVV10": 7.74, "PBEsol": 7.86, "RPBE": 6.87, "HSE06": 7.58}, "the_methods": "agree that it costs energy", "spread_eV": 0.99, "spread_%_of_r²SCAN's": 13.0, "moments_in_r²SCAN_μB": {"free NH": 2, "the slab that is left": 0.0}}, "trials_in_r²SCAN": [{"kick_eV": 10.88, "outcome": "the N turned back", "after_fs": 46, "steps_calculated": 55, "highest_rise_of_the_group's_centre_Å": 1.59, "gained_by_changes_of_spin_state_eV": 0.03, "drift_of_the_total_energy_%_of_the_kick": 0.4}, {"kick_eV": 11.47, "outcome": "NH leaves", "after_fs": 69, "steps_calculated": 84, "highest_rise_of_the_group's_centre_Å": 3.75, "kinetic_energy_along_the_normal_eV": 1.77, "binding_that_remains_eV": 0.02, "spare_eV": 1.76, "gained_by_changes_of_spin_state_eV": 0.14, "drift_of_the_total_energy_%_of_the_kick": -0.2}, {"kick_eV": 12.1, "outcome": "NH leaves", "after_fs": 60, "steps_calculated": 91, "highest_rise_of_the_group's_centre_Å": 3.32, "kinetic_energy_along_the_normal_eV": 1.78, "binding_that_remains_eV": 0.04, "spare_eV": 1.72, "gained_by_changes_of_spin_state_eV": 0.05, "drift_of_the_total_energy_%_of_the_kick": 0.4}], "the_slowest_flight_that_left": {"about": "In r²SCAN, after the kick of 11.47 eV. The rise, the kinetic energy and the pull are along the normal, for the centre of mass of the kicked atoms with any ligands that hung on them, less any that have broken away. Their moment is that within the PAW spheres, which hold only part of it.", "columns": ["fs", "rise_Å", "kinetic_energy_eV", "the_cell's_potential_energy_eV", "pull_back_eV_per_Å", "moment_μB"], "rows": [[5.43, 0.57, 6.82, 3.23, 7.87, 0.0], [11.43, 1.03, 3.3, 7.04, 4.54, 0.41], [20.79, 1.54, 1.55, 8.25, 1.89, 0.09], [32.24, 2.03, 1.51, 8.67, -0.47, 1.18], [42.5, 2.5, 1.74, 8.37, -0.3, 1.25], [53.44, 3.03, 1.79, 8.17, 0.0, 1.26], [63.46, 3.51, 1.78, 7.76, 0.01, 1.26]], "hardest_pull_eV_per_Å": 8.41, "at_a_rise_of_Å": 0.8, "as_NH_comes_clear": {"angle_from_the_normal_deg": 13, "kinetic_energy_of_its_sideways_motion_eV": 0.09, "kinetic_energy_of_its_rotation_and_vibration_eV": 0.31, "kinetic_energy_of_the_slab_eV": 1.56, "largest_move_of_an_atom_of_the_slab_Å": 0.48}}, "tests_of_the_method": {"The frozen removal energy in r²SCAN on a shifted 2×2 mesh": {"eV": 7.62, "difference_eV": 0.0, "difference_%": 0.0}}, "structure": {"about": "In Å, with atoms counted from 0.", "cell": [[13.158, 0.0, 0.0], [-6.579, 11.395, 0.0], [0.0, 0.0, 22.3]], "symbols": ["Si", "Si", "Si", "Si", "Si", "Si", "Si", "Si", "Si", "N", "N", "N", "N", "N", "N", "N", "N", "N", "N", "N", "N", "Si", "Si", "Si", "Si", "Si", "Si", "Si", "Si", "Si", "N", "N", "N", "N", "N", "N", "N", "N", "N", "N", "N", "N", "Si", "Si", "Si", "Si", "Si", "Si", "Si", "Si", "Si", "N", "N", "N", "N", "N", "N", "N", "N", "N", "N", "N", "N", "Si", "Si", "Si", "Si", "Si", "Si", "Si", "Si", "Si", "N", "N", "N", "N", "N", "N", "N", "N", "N", "N", "N", "N", "Si", "Si", "Si", "Si", "Si", "Si", "Si", "Si", "Si", "N", "N", "N", "N", "N", "N", "N", "N", "N", "N", "N", "N", "H", "H", "H", "H", "H", "H", "H", "H", "H", "H", "H", "H", "H", "H", "H", "H", "H", "H", "H", "H", "H", "H", "H", "H", "H", "H", "H", "F", "F", "F", "F", "F", "F", "F", "F", "F"], "positions": [[1.52, 2.207, 3.197], [1.52, 9.804, 3.197], [8.099, 6.006, 3.197], [3.908, 4.011, 3.197], [10.487, 0.212, 3.197], [-2.672, 7.809, 3.197], [1.152, 5.177, 3.197], [7.731, 1.378, 3.197], [7.731, 8.975, 3.197], [2.193, 3.798, 3.197], [8.772, 0.0, 3.197], [-4.386, 7.597, 3.197], [-0.203, 9.989, 3.197], [6.376, 6.19, 3.197], [-0.203, 2.392, 3.197], [4.609, 2.426, 3.197], [4.609, 10.023, 3.197], [-1.97, 6.225, 3.197], [-4.406, 10.375, 3.197], [2.173, 6.577, 3.197], [8.752, 2.779, 3.197], [5.059, 1.591, 4.649], [5.059, 9.188, 4.649], [-1.52, 5.39, 4.649], [-3.908, 11.183, 4.649], [2.672, 7.384, 4.649], [9.251, 3.586, 4.649], [-1.152, 10.017, 4.649], [5.427, 6.218, 4.649], [-1.152, 2.42, 4.649], [4.386, 0.0, 4.649], [4.386, 7.597, 4.649], [-2.193, 3.798, 4.649], [0.203, 5.205, 4.649], [6.782, 1.406, 4.649], [6.782, 9.003, 4.649], [1.97, 1.372, 4.649], [1.97, 8.969, 4.649], [8.549, 5.171, 4.649], [4.406, 4.818, 4.649], [10.985, 1.02, 4.649], [-2.173, 8.617, 4.649], [1.51, 2.211, 6.091], [1.51, 9.808, 6.09], [8.089, 6.01, 6.09], [3.909, 4.0, 6.091], [10.489, 0.202, 6.091], [-2.669, 7.799, 6.09], [1.159, 5.184, 6.09], [7.739, 1.386, 6.09], [7.739, 8.983, 6.091], [2.193, 3.798, 6.103], [8.772, 0.0, 6.103], [-4.386, 7.597, 6.103], [-0.219, 9.982, 6.104], [6.36, 6.183, 6.105], [-0.219, 2.385, 6.105], [4.623, 2.416, 6.105], [4.623, 10.013, 6.104], [-1.956, 6.215, 6.104], [-4.404, 10.393, 6.105], [2.174, 6.594, 6.104], [8.753, 2.796, 6.104], [5.077, 1.589, 7.57], [5.076, 9.185, 7.57], [-1.503, 5.387, 7.57], [-3.914, 11.199, 7.57], [2.664, 7.4, 7.57], [9.243, 3.602, 7.57], [-1.162, 10.003, 7.57], [5.417, 6.204, 7.57], [-1.162, 2.406, 7.57], [4.386, 0.0, 7.677], [4.386, 7.597, 7.677], [-2.193, 3.798, 7.676], [0.214, 5.17, 7.536], [6.793, 1.371, 7.536], [6.793, 8.968, 7.536], [1.995, 1.399, 7.536], [1.995, 8.996, 7.536], [8.574, 5.198, 7.536], [4.37, 4.827, 7.536], [10.949, 1.028, 7.536], [-2.209, 8.625, 7.536], [1.546, 2.218, 8.98], [1.546, 9.815, 8.98], [8.124, 6.017, 8.98], [3.885, 4.028, 8.98], [10.465, 0.229, 8.98], [-2.694, 7.826, 8.98], [1.149, 5.149, 8.979], [7.728, 1.351, 8.979], [7.728, 8.948, 8.979], [2.193, 3.798, 9.135], [8.773, 0.0, 9.135], [-4.386, 7.597, 9.135], [-0.141, 9.947, 8.944], [6.438, 6.149, 8.944], [-0.141, 2.35, 8.944], [4.615, 2.501, 8.944], [4.615, 10.098, 8.944], [-1.965, 6.299, 8.944], [-4.475, 10.343, 8.944], [2.105, 6.545, 8.944], [8.684, 2.746, 8.944], [4.546, 1.866, 2.36], [4.546, 9.463, 2.36], [-2.033, 5.664, 2.36], [-3.89, 10.602, 2.359], [2.69, 6.803, 2.359], [9.268, 3.005, 2.359], [-0.657, 10.323, 2.36], [5.922, 6.525, 2.36], [-0.657, 2.727, 2.36], [1.971, 1.461, 2.0], [1.971, 9.058, 2.0], [8.55, 5.26, 2.0], [4.328, 4.775, 2.0], [10.907, 0.976, 2.0], [-2.251, 8.573, 2.0], [0.28, 5.159, 2.0], [6.859, 1.361, 2.0], [6.859, 8.958, 2.0], [4.643, 1.978, 9.814], [4.64, 9.573, 9.814], [-1.939, 5.775, 9.814], [-4.035, 10.629, 9.814], [2.547, 6.829, 9.813], [9.124, 3.032, 9.814], [-0.609, 10.185, 9.814], [5.971, 6.391, 9.813], [-0.608, 2.59, 9.813], [2.047, 1.398, 10.263], [2.047, 8.996, 10.263], [8.625, 5.197, 10.263], [4.343, 4.872, 10.263], [10.923, 1.074, 10.263], [-2.236, 8.67, 10.263], [0.192, 5.122, 10.264], [6.771, 1.324, 10.264], [6.771, 8.922, 10.264]], "held_atoms": [0, 1, 2, 3, 4, 5, 6, 7, 8, 9, 10, 11, 12, 13, 14, 15, 16, 17, 18, 19, 20, 21, 22, 23, 24, 25, 26, 27, 28, 29, 30, 31, 32, 33, 34, 35, 36, 37, 38, 39, 40, 41, 105, 106, 107, 108, 109, 110, 111, 112, 113, 114, 115, 116, 117, 118, 119, 120, 121, 122], "kicked_atoms": [96, 129], "direction_of_the_kick": [-0.409, 0.105, 0.906], "moves_of_over_0.2_Å_by_the_end_of_the_trial_at_11.47_eV": {"Si 85": [-0.31, 0.03, -0.07], "Si 88": [-0.2, -0.07, 0.03], "N 94": [-0.19, -0.03, 0.09], "N 96": [-0.38, 0.7, 3.79], "H 129": [-0.68, -0.18, 3.29], "F 133": [-0.42, 0.07, 0.04], "F 137": [-0.25, -0.31, 0.27], "F 139": [-0.02, 0.25, 0.05]}}, "run_times": ["r²SCAN relaxation in VASP (141 atoms): 1,030 s on 32 vCPUs (AMD EPYC).", "single point in VASP (r²SCAN), 6 runs (139 to 141 atoms): 100 to 383 s each on 32 vCPUs (AMD EPYC).", "single points of a free atom or molecule in VASP, in several spin states (r²SCAN), 3 runs (2 atoms): 43 to 54 s each on 16 vCPUs (AMD EPYC, Intel Xeon).", "a leg of a r²SCAN trajectory in VASP, 10 runs (141 atoms): 792 to 4,746 s each on 32 vCPUs (AMD EPYC, Intel Xeon).", "single points in VASP (r²SCAN, r²SCAN+rVV10, PBEsol, RPBE), 2 runs (139 to 141 atoms): 120 to 121 s each on 32 vCPUs (AMD EPYC, Intel Xeon).", "single points of a free atom or molecule in VASP, in several spin states (r²SCAN, r²SCAN+rVV10, PBEsol, RPBE) (2 atoms): 114 s on 16 vCPUs (AMD EPYC).", "r²SCAN single point in VASP, with Bader's charges by critic2 (141 atoms): 157 s on 32 vCPUs (AMD EPYC).", "single points in VASP (r²SCAN, HSE06), 2 runs (139 to 141 atoms): 552 to 842 s each on 32 vCPUs (AMD EPYC).", "single points of a free atom or molecule in VASP, in several spin states (r²SCAN, HSE06) (2 atoms): 69 s on 16 vCPUs (Intel Xeon)."]}